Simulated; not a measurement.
{"formula": "La2OS2", "space_group": "Pnma", "property": "Bader charges", "method": {"name": "r²SCAN, with Bader's analysis of the density", "program": "our DFT code", "known_error": "In our tests on over 100 crystals, our DFT code's and VASP's mean charges of an element differed by 0.01 e in the median, and by about 0.3 e at most, in perchlorates, where our DFT code's match a calculation with all the electrons."}, "notes": ["Sites are numbered by element in the order of the structure's list, and are given only where an element's atoms differ by 0.05 e or more.", "A Bader charge is not an oxidation state: in a salt it's usually smaller, and in an alloy it also counts how the atoms share the space.", "Our own script averages the atoms' charges, and gives any maximum of the density on a bond between two like atoms of a non-metal or metalloid to those atoms.", "The remaining notes are on the crystal's structure and ground state.", "The gap in r²SCAN is typically 20 to 30% too narrow, by our tests."], "caution": "The crystal's structure or ground state is in some doubt; see the notes after the results.", "structure": {"cell": {"a": 15.997, "b": 4.084, "c": 7.143}, "sites": [["La", "4c", 0.039, 0.25, 0.2082], ["La", "4c", 0.1727, 0.25, 0.7582], ["O", "4c", 0.0329, 0.25, 0.8665], ["S", "4c", 0.3261, 0.25, 0.5415], ["S", "4c", 0.3936, 0.25, 0.0137]], "relaxed_in": "r²SCAN", "starting_structure": "a calculated one from the Materials Project"}, "values": {"mean_charges_e": {"La": 2.01, "O": -1.35, "S": -1.34}, "charges_of_unlike_sites_e": {"La1": 2.06, "La2": 1.96}, "mean_basin_volumes_Å3": {"La": 20.5, "O": 13.3, "S": 31.2}}, "ground_state": {"method": "r²SCAN", "program": "our DFT code", "energy_above_hull_meV_per_atom": 8, "magnetic_order": "none"}, "notes_on_the_results": {"notes": ["The remaining notes are on the crystal's structure and ground state.", "The crystal lies 8 meV per atom above another structure of this formula, one from the Materials Project in space group P2_1/c."]}, "run_times": {"this_property": ["Our DFT code, r²SCAN single point with Bader charges (20 atoms, 100 k-points): 13 s on 16 vCPUs (AMD EPYC)."]}}